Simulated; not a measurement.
{"film": "CuAl2", "face": "θ-CuAl₂(001)", "precursor": "[CuI]3", "co_reactants": ["AlH3(N(CH3)3)"], "about": "A calculated cycle of thermal atomic layer deposition (ALD), in growth on one face of the film itself, so it says nothing of nucleation on another material. Its values are calculated, and use a measurement only where they say so. The precursor and the process may never have been tried, and volatility wasn't calculated. * marks an adsorbed species, (g) a gas and (s) a solid. Formulas show which atoms are joined, and no multiple bonds.", "caveat": "In rev-vdW-DF2's tests of this slab with Cl, CO and an adatom, a finer k-mesh than the energies' moved an energy of adsorption by up to 0.07 eV (5.8%), a wider cell (where the site was the same) by 0.02 eV (1.8%), and more held layers by 0.10 eV (8.0%), where the percentages are of those energies' mean size. The film is taken to be this form of the crystal, though it may grow in another, or be amorphous.", "series": ["Thermal ALD on θ-CuAl₂(001) with AlH3(N(CH3)3), in which the metal's precursor changes", "Thermal ALD on θ-CuAl₂(001) from [CuI]3, in which the co-reactant changes", "Thermal ALD from [CuI]3 and AlH3(N(CH3)3), in which the film or its face changes"], "conditions": "[CuI]3 at 10 Pa for 2 s, then AlH3(N(CH3)3) at 100 Pa for 10 s, each followed by 5 s in vacuum. Single CuI units are in equilibrium with larger molecules, which are taken to land as such units with no barrier.", "method": {"slab": "The slab was cut from the crystal at rev-vdW-DF2's lattice (a = 6.044, c = 4.870 Å), and is 7.1 Å thick, with its lowest 55% of atoms held and Al outermost. In rev-vdW-DF2 it had the lowest surface energy of 29 endings of 9 low-index faces that aren't polar, each in its smallest cell, at chemical potentials midway between those of the film's equilibria with its two neighbouring solids.", "dft": "Plane-wave PAW DFT in our DFT code. Each adsorbed fragment and each step was calculated alone on a slab about 11 to 14 Å wide. Learned potentials proposed poses and paths, and rev-vdW-DF2 gave the structures and the adsorbates' harmonic vibrations. r²SCAN+rVV10, optB88-vdW and RPBE are single points on those. optB88-vdW is close kin to rev-vdW-DF2, so their agreement shows little. RPBE has no dispersion, and can leave a molecule unbound on those structures, which acts as a false barrier to its landing, so its kinetics means little for bulky precursors.", "network": "The steps were listed by rule: the loss of each ligand, the scissions of small fragments, chosen transfers of H and of ligands, and the ways to volatile products. A step outside that list may be faster. A metal complex or silane that any of our cycles doses is taken only in the pose in which it lands, even where a step makes it on the face. Some have a form that is lower by 0.2 to about 2 eV, so such a step can be far too slow. A larger ligand breaks down only by the one or two routes that a rough search with the learned potential PET-MAD found easiest, and takes H in one order. That choice matters: for one Ru precursor, adding other cycles' carbon fragments cut the growth 7 to 600 times, and the precursor's own deposition thousands of times. The co-reactant by itself runs on all this cycle's steps, which depend on the precursor's ligands, so its own deposit, and whether growth counts as self-limited, can differ greatly between cycles on one face.", "rates": "Harmonic transition-state theory, on the adsorbates' own modes less a saddle's lowest, with those under 50 cm⁻¹ raised to that, and ideal gases with their full entropy. There's no tunnelling, and equivalent paths count once. Diffusion and a molecule's landing in its adsorbed state are assumed to have no barrier. An atom joins or leaves a solid, with no barrier, as a bare adatom. On a flat face a lone one usually lies well above the solid, so the last ligand may leave more easily at a real step or island. A metal atom can also do so with one of the face's O, as at a kink, and in a further run with one halogen. Either can give etching, which may or may not be real. Where DFT's layers of a compound film's own elements, or of Al or Zn, gather into islands, atoms also pass straight between those and the solids, which can speed etching as well as growth, though a step's values are a lone adatom's. Other atoms first have to leave theirs.", "simulation": "Our own mean-field rate equations, with 15 sites a nm² and nothing fitted to measurements, ran from the clean face for up to 100 cycles. Residues can go on building up for thousands, so even a growth that isn't marked as still changing may later fall, or stop. By-products never return, one with a metal, Si or B but no C or H leaves no faster than its vapour pressure in that functional allows (where it isn't also a reactant, and the calculated solids and 100 Pa of O2 can make it up; RPBE's is often many powers of ten above the others', and can give false etching), and the face keeps its structure. In a cycle, residues stay on top and block the face, and a solid that their chemical potentials favour is only noted. The precursor was also run by itself, on the steps that all its cycles on this face share, and once more with its metal's carbides, nitrides, oxides and phosphides free to grow and one atomic layer of the film within reach. Any carbon of its own can also become graphite, with no barrier, in a third such run, and in no other. In those three its own O, and its N except on a nitride, are crowded as its other fragments are. No other solid has a surface of its own, so the model can miss the growth of an oxide that ends a real window. The cycles ended sooner only where they repeated exactly, or were very slow to integrate. Any others are marked as still changing if their deposit varied by over 5% plus 0.005 atoms a nm² in the last 30, unless they swing. A swing's mean can depend on the time steps. The metal and each calculated compound of the film's two elements can grow, with no barrier to nucleation or to mixing, though a bare metal atom reaches a compound only through its pure solid, and one atomic layer of the earlier film can react in each cycle, or in the whole of a reactant's run by itself. Many windows rest on that depth. Bare foreign adatoms that are under 1e-20 a site name no solid, unless the face also holds islands of them, or bare carbon chains.", "crowding": "A fragment's binding weakens as in DFT's layers of it, or of one with the same two or more atoms other than H, and steeply beyond the densest, which a small cell can make too sharp for a large ligand. Any other, and NH3, is raised by the layer's spreading pressure times its van der Waals footprint, and if it's volatile by at most its binding. Any attraction in DFT's layers is left out, unless single atoms gather into islands. A gas with a calculated vapour pressure counts as volatile above 1e-4 Pa, a sharp switch that can itself start or stop the growth. Only this cycle's own layers lend their curves, so another cycle on this face may crowd the same fragment differently. A molecule that may lie on top of the layer takes almost no room, so one that evaporates slowly can pile up past a layer. A metal complex's saddle is raised as its reactants are, and any other by the mean of its two sides. There are no hydrogen bonds between unlike species, so NH3 and H2O are hindered too much. In 5678 of our rev-vdW-DF2 calculations of a fragment or a saddle in a layer of another, made after this rule was chosen, the mean rise was 0.52 eV, and 0.80 eV by this rule, whose mean error was 0.50 eV (77% of the rises' mean size). 40% of those layers were of O, CO, Cl or F, and 75% on pure metals. A full layer can jam, since a step's products need their whole size in it, which can give a false lack of growth. Growth can be very sensitive to those sizes: making one residue 7% smaller cut one cycle's a hundredfold, and giving fragments that differ only in H their own sizes, in place of one, moved some onsets by over 200 K, in several functionals alike. The model also assumes that H crowds only H, that bare metal atoms crowd only each other, that a co-reactant's own O, N, halogen, Si, B, Al or Zn species crowd only each other (but for O beside a halide or oxide precursor), and that all the rest crowd each other. In DFT's layers those groups do crowd each other. The assumption stands in for a real layer's defects and for reactions on top of it, so the groups' amounts can add up to more than a real face holds. One further run has a single group. Where a layer was calculated in two cells, and its lone fragment binds more strongly in the wider one than in the narrower, that gain is left out, as is any smaller repulsion. Once off its Al, the alane's amine is crowded with the precursor's residues, on its own layer's curve, but is raised by at most its binding."}, "checks_against_measurements": ["This model missed our pass mark against published processes (70% of each outcome right, and temperatures within 50 K, better than guessing their median and 75% in order). So did an earlier version, whose cases guided its changes. It ran at its own doses, on flat faces, and is fitted to no case, but wasn't built blind to any. Growth counted, self-limited or not, at any temperature that the paper tried, unless one foreign solid stayed favoured. The figures are rev-vdW-DF2's. Its new cases are too few for a pass. Of 6 processes that grew the metal, it grew it in 3, but all of those are just old cases with one more dose. In 6 that grew an oxide or a nitride, it grew no metal, but nothing else either. For 7 precursors, its temperatures of decomposition were a mean 219 K from the published ones (42% of the absolute temperature; +162 K with its sign), or 120 K (23%; +40 K) if their carbon can become graphite, against 85 K for guessing their median. Many of the published ones are only upper bounds, and one is disputed. On the old cases, which are no test of the changes, it grew the metal in 19 of the 24 that did (RPBE in 4, and rev-vdW-DF2 in 2 if every adsorbate crowds every other), and wrongly in 3 of the 11 that didn't. It was off by 78 K (16%; +58 K) in 18 lowest reported temperatures of growth, against 47 K for guessing, and by 267 K (50%; +255 K) in 8 of decomposition, or 126 K (24%; +37 K) with graphite, against 86 K. Temperatures outside 50 to 650 °C count as those ends, and without graphite 9 of the 15 precursors didn't decompose below 650 °C. Most of the processes that grew the metal burn the ligands of Ru, Rh or Ir, and none confirms the model's growth from a chloride, or of a silicide or an aluminide.", "Against the tabulated enthalpies of 26 whole reactions of 12 precursors (halides, carbonyls and RuO₄), for each molecule of precursor, the mean absolute error was 1.57 eV (47% of the mean size) in rev-vdW-DF2, 1.59 (47%) in r²SCAN+rVV10, 1.94 (57%) in optB88-vdW and 1.76 (52%) in RPBE. Every one was too far uphill in every method, so the methods' spread doesn't show this error. VASP repeated three of them in all but RPBE, and was a further 0.05 to 0.36 eV uphill (2% to 13% of the error). In rev-vdW-DF2, 93 differences between them of over 0.3 eV (5.1 on average) were 15% off, and 95% had the right sign. So rev-vdW-DF2 missed our pass mark (0.5 eV and 15%). For 3 that burn two precursors' ligands, the mean absolute error was 5.53 eV (8.9% of the mean size) in rev-vdW-DF2, 4.46 (7.1%) in r²SCAN+rVV10, 5.67 (9.1%) in optB88-vdW and 4.88 (7.8%) in RPBE. So rev-vdW-DF2 missed our pass mark (the same).", "Against 15 barriers of small molecules on Ru, Rh, Ir and NiAl, derived from measurements (three are those of functionals that match molecular beams, one of them RPBE), the mean absolute error was 0.41 eV (46% of the mean size) in rev-vdW-DF2, 0.50 (55%) in r²SCAN+rVV10, 0.35 (39%) in optB88-vdW and 0.16 (18%) in RPBE. On average rev-vdW-DF2 put the 7 from the gas 0.56 eV (77%) too low, the 5 splittings on the surface 0.29 eV (31%) too low and the 3 recombinations 0.28 eV (22%) too high. In rev-vdW-DF2, 29 differences between them of over 0.2 eV (0.87 on average) were 58% off, and 86% had the right sign. So rev-vdW-DF2 missed our pass mark (0.2 eV and 25%, with differences under 50% off and 85% right in sign). RPBE met it. Trends between faces are barely tested. No measured case had a halogen, a precursor or a large ligand, or was on Mo or a silicide.", "Against 9 binding energies of H, O and small molecules on Ru, Rh and Ir, derived from measurements, the mean absolute error was 0.33 eV (29% of the mean size) in rev-vdW-DF2, 0.49 (43%) in r²SCAN+rVV10, 0.33 (29%) in optB88-vdW and 0.29 (25%) in RPBE. In rev-vdW-DF2, all of them were too strong. RPBE's error is mostly that of NH₃ and two alkanes, which it binds too weakly or not at all. In rev-vdW-DF2, 7 differences between them of over 0.2 eV (0.61 on average) were 25% off, and 100% had the right sign. So rev-vdW-DF2 missed our pass mark (0.2 eV and 25%, with differences under 50% off and 85% right in sign). Trends between faces are barely tested. No measured case had a halogen, a precursor or a large ligand, or was on Mo or a compound."], "this_network": {"fragments": 62, "steps": {"with a saddle": 96, "with no saddle on their lowest proposed path": 1, "with an estimated top": 1, "dropped, since a fragment of theirs falls apart by itself": 1, "left out for want of a value": 1}, "layers": 15, "left_out": ["AlI* + H* → Al* + HI*"]}, "how_steps_are_given": "Each functional's list is the reaction energy and the barrier (electronic, in eV), and log10 of the rate constant per second at 200, 300 and 400 °C. All are for the bare face, and count from reactants that lie apart, so crowding changes them. A rate is the constant times each reactant's coverage, and a landing's is for one site at its dose's pressure. The bonds and the prefactor are rev-vdW-DF2's, and the prefactor goes with the electronic barrier at 300 °C. The lists of fastest steps rank only scissions, chosen transfers and desorption, and not additions or most other reverse steps, which may be faster.", "cycle": {"simulation": "rev-vdW-DF2's at 50 °C", "outcome": "unlimited growth, off the film's composition; a dose converts or removes nearly all of the main solid within reach, so the amounts may depend on that assumed depth; the co-reactant by itself, from the clean face, goes on depositing its own metal", "its last cycle's balance for each Cu atom, to two figures, without traces but with side reactions, which an endless supply of gas can make huge": "65 AlH3(N(CH3)3)(g) + 0.32 [CuI]3(g) → CuAl2(s) + 62 Al(s) + 0.32 AlI3(g) + 65 N(CH3)3(g) + 97 H2(g)", "route": "One closed route along that cycle's net flows, for one unit of CuAl2. Others run beside it, so its net reaction needn't be the balance.", "net": {"reaction": "7/3 AlH3(N(CH3)3)(g) + 1/3 [CuI]3(g) → CuAl2(s) + 1/3 AlI3(g) + 7/3 N(CH3)3(g) + 7/2 H2(g)", "electronic energy, and free energy at 200, 300 and 400 °C with each gas at 1 bar, in eV": {"rev-vdW-DF2": [-1.25, -3.31, -3.71, -4.12], "r²SCAN+rVV10": [-1.33, -3.39, -3.78, -4.19], "optB88-vdW": [-0.8, -2.86, -3.26, -3.66], "RPBE": [-1.48, -3.54, -3.94, -4.34]}, "agreement": "The functionals agree on the sign at 300 °C, where they differ by up to 0.68 eV, or 19% of its mean size.", "by_other_methods": {"about": "Enthalpy at 298 K, partly from measurement. The gases and the solid's free atoms are in each method, in Gaussians, with rev-vdW-DF2's vibrations. The atoms condense by their elements' measured enthalpies of sublimation (CRC Handbook, 2000), and a compound forms from its elements in rev-vdW-DF2. It has no spin–orbit coupling, whose lowering of a heavy atom would put deposition further downhill. No rate or simulation uses it. Against the tabulated enthalpies of 12 reductions of gaseous halides and oxides by H₂, the mean absolute error was 0.46 eV (20% of the mean size) in ωB97M-V, 0.55 (23%) in ωB97M(2) and 0.35 (15%) in CCSD(T). So ωB97M-V missed our pass mark (0.5 eV and 15%). On the 26 reactions by which the slabs' methods were checked, the mean absolute error was 0.72 eV (21% of the mean size) in ωB97M-V, 0.85 (25%) in ωB97M(2) and 0.32 (9.4%) in CCSD(T). On the 3 that burn ligands, the mean absolute error was 1.68 eV (2.7% of the mean size) in ωB97M-V, 1.68 (2.7%) in ωB97M(2) and 0.32 (2.1%) in CCSD(T) (on the 1 that gave a value). No scored case had Rh or Ir.", "enthalpy_at_25_°C_eV": {"CCSD(T)": -0.69, "ωB97M-V": -0.72, "ωB97M(2)": -0.52}}}, "doses": [{"dose": "[CuI]3", "sum": "1/5 CuAl2(s) + 1/3 [CuI]3(g) → 1/15 Cu3Al(s) + Cu(s) + 1/3 AlI3(g)", "steps": [{"step": "[CuI]3(g) → 3 CuI*", "times": "1/3", "rev-vdW-DF2": [-4.29, 0.0, 3.5, 3.5, 3.5], "r²SCAN+rVV10": [-4.46, 0.0, 3.5, 3.5, 3.4], "optB88-vdW": [-4.29, 0.0, 3.5, 3.5, 3.4], "RPBE": [-3.03, 0.0, 3.5, 3.5, 3.5]}, {"step": "CuI* → Cu* + I*", "rev-vdW-DF2": [0.22, 0.31, 8.7, 9.3, 9.7], "r²SCAN+rVV10": [0.01, 0.12, 10.7, 11.0, 11.1], "optB88-vdW": [0.21, 0.28, 9.0, 9.5, 9.9], "RPBE": [0.34, 0.42, 7.5, 8.3, 8.9], "bonds_at_the_saddle": "Cu–I 3.01 Å", "log10_prefactor": 12.0}, {"step": "Cu* → Cu(s)", "reaction_energy_eV": {"rev-vdW-DF2": -0.4, "r²SCAN+rVV10": -0.4, "optB88-vdW": -0.36, "RPBE": -0.32}}, {"step": "3/5 CuAl2(s) → 1/5 Cu3Al(s) + Al*", "times": "1/3", "reaction_energy_eV": {"rev-vdW-DF2": 0.21, "r²SCAN+rVV10": 0.28, "optB88-vdW": 0.16, "RPBE": 0.17}}, {"step": "Al* + I* → AlI*", "times": "1/3", "rev-vdW-DF2": [0.23, 0.3, 9.1, 9.6, 10.0], "r²SCAN+rVV10": [0.36, 0.51, 6.8, 7.7, 8.4], "optB88-vdW": [0.2, 0.26, 9.5, 10.0, 10.3], "RPBE": [0.2, 0.29, 9.2, 9.7, 10.1], "bonds_at_the_saddle": "Al–I 3.58 Å", "log10_prefactor": 12.2}, {"step": "AlI* + I* → AlI2*", "times": "1/3", "rev-vdW-DF2": [-0.15, 0.12, 11.1, 11.4, 11.5], "r²SCAN+rVV10": [-0.1, 0.28, 9.4, 10.0, 10.3], "optB88-vdW": [-0.28, 0.05, 11.8, 11.9, 12.0], "RPBE": [-0.18, 0.12, 11.1, 11.3, 11.5], "bonds_at_the_saddle": "Al–I 3.37 Å", "log10_prefactor": 12.4}, {"step": "AlI2* + I* → AlI3*", "times": "1/3", "note": "Its lowest proposed path had no saddle. Any further barrier is the height of a pose on that path over the lowest one.", "rev-vdW-DF2": [0.12, 0.22, 11.2, 11.6, 12.0], "r²SCAN+rVV10": [0.27, 0.45, 8.6, 9.6, 10.2], "optB88-vdW": [0.1, 0.23, 11.0, 11.5, 11.9], "RPBE": [0.01, 0.26, 10.7, 11.3, 11.7], "log10_prefactor": 13.6}, {"step": "AlI3* → AlI3(g)", "times": "1/3", "rev-vdW-DF2": [2.18, 2.18, -5.3, -1.5, 1.2], "r²SCAN+rVV10": [2.13, 2.13, -4.9, -1.1, 1.5], "optB88-vdW": [2.28, 2.28, -6.4, -2.3, 0.4], "RPBE": [1.3, 1.3, 4.1, 6.3, 7.8], "log10_prefactor": 17.7}]}, {"dose": "AlH3(N(CH3)3)", "sum": "1/15 Cu3Al(s) + Cu(s) + 7/3 AlH3(N(CH3)3)(g) → 6/5 CuAl2(s) + 7/3 N(CH3)3(g) + 7/2 H2(g)", "steps": [{"step": "AlH3(N(CH3)3)(g) → AlH3(N(CH3)3)*", "times": "7/3", "rev-vdW-DF2": [-1.75, 0.0, 4.9, 4.9, 4.9], "r²SCAN+rVV10": [-2.0, 0.0, 4.9, 4.9, 4.9], "optB88-vdW": [-1.72, 0.0, 4.9, 4.9, 4.9], "RPBE": [-1.04, 0.0, 4.9, 4.9, 4.9]}, {"step": "AlH3(N(CH3)3)* → AlH3* + N(CH3)3*", "times": "7/3", "rev-vdW-DF2": [0.2, 0.82, 5.8, 7.2, 8.1], "r²SCAN+rVV10": [0.29, 0.97, 4.1, 5.8, 7.0], "optB88-vdW": [0.2, 0.81, 5.8, 7.2, 8.2], "RPBE": [0.35, 0.73, 6.7, 7.9, 8.8], "bonds_at_the_saddle": "Al–N 3.39 Å", "log10_prefactor": 14.3}, {"step": "N(CH3)3* → N(CH3)3(g)", "times": "7/3", "rev-vdW-DF2": [0.98, 0.98, 7.3, 8.9, 10.0], "r²SCAN+rVV10": [1.06, 1.06, 6.4, 8.1, 9.3], "optB88-vdW": [1.04, 1.04, 6.6, 8.3, 9.5], "RPBE": [0.21, 0.21, 13.0, 13.1, 13.1], "log10_prefactor": 17.5}, {"step": "AlH3* → AlH2* + H*", "times": "7/3", "rev-vdW-DF2": [0.17, 0.44, 9.2, 9.9, 10.5], "r²SCAN+rVV10": [0.26, 0.46, 8.9, 9.7, 10.3], "optB88-vdW": [0.15, 0.48, 8.8, 9.6, 10.2], "RPBE": [0.13, 0.45, 9.1, 9.8, 10.4], "bonds_at_the_saddle": "Al–H 2.83 Å", "log10_prefactor": 13.8}, {"step": "AlH2* → AlH* + H*", "times": "7/3", "rev-vdW-DF2": [0.18, 0.48, 8.8, 9.6, 10.2], "r²SCAN+rVV10": [0.28, 0.52, 8.3, 9.2, 9.8], "optB88-vdW": [0.14, 0.5, 8.5, 9.3, 9.9], "RPBE": [0.12, 0.47, 8.8, 9.6, 10.2], "bonds_at_the_saddle": "Al–H 2.90 Å", "log10_prefactor": 13.7}, {"step": "AlH* → Al* + H*", "times": "7/3", "rev-vdW-DF2": [0.03, 0.43, 9.1, 9.8, 10.4], "r²SCAN+rVV10": [0.09, 0.55, 7.8, 8.8, 9.5], "optB88-vdW": [0.0, 0.43, 9.1, 9.8, 10.4], "RPBE": [-0.03, 0.4, 9.4, 10.1, 10.6], "bonds_at_the_saddle": "Al–H 2.84 Å", "log10_prefactor": 13.6}, {"step": "1/5 Cu3Al(s) + Al* → 3/5 CuAl2(s)", "times": "1/3", "reaction_energy_eV": {"rev-vdW-DF2": -0.21, "r²SCAN+rVV10": -0.28, "optB88-vdW": -0.16, "RPBE": -0.17}}, {"step": "1/2 Cu(s) + Al* → 1/2 CuAl2(s)", "times": "2", "reaction_energy_eV": {"rev-vdW-DF2": -0.31, "r²SCAN+rVV10": -0.4, "optB88-vdW": -0.26, "RPBE": -0.27}}, {"step": "2 H* → H2*", "times": "7/2", "rev-vdW-DF2": [0.13, 0.76, 5.3, 6.6, 7.6], "r²SCAN+rVV10": [0.1, 0.66, 6.5, 7.6, 8.4], "optB88-vdW": [0.22, 0.9, 3.9, 5.5, 6.6], "RPBE": [0.07, 0.81, 4.8, 6.2, 7.2], "bonds_at_the_saddle": "H–H 1.10 Å", "log10_prefactor": 13.3}, {"step": "H2* → H2(g)", "times": "7/2", "rev-vdW-DF2": [0.05, 0.05, 11.3, 11.2, 11.2], "r²SCAN+rVV10": [0.05, 0.05, 11.3, 11.3, 11.2], "optB88-vdW": [0.06, 0.06, 11.2, 11.1, 11.1], "RPBE": [-0.01, 0.0, 12.0, 11.8, 11.6], "log10_prefactor": 11.7}]}]}, "competing_reactions": {"fastest_steps_of_each_reactant_and_ligand": {"CuI*": [{"step": "CuI* → Cu* + I*", "values": "as above"}, {"step": "CuI* + Al* → AlI* + Cu*", "note": "Its top is the highest of several saddles.", "rev-vdW-DF2": [0.44, 0.44, 8.2, 9.1, 9.7], "r²SCAN+rVV10": [0.37, 0.37, 9.0, 9.7, 10.1], "optB88-vdW": [0.41, 0.41, 8.5, 9.4, 10.0], "RPBE": [0.55, 0.55, 7.1, 8.2, 8.9], "bonds_at_the_saddle": "Cu–I 2.50 Å, I–Al 3.18 Å", "log10_prefactor": 13.0}, {"step": "AlH2* + CuI* → AlH2I* + Cu*", "rev-vdW-DF2": [0.27, 0.49, 6.8, 7.7, 8.4], "r²SCAN+rVV10": [0.13, 0.42, 7.5, 8.3, 8.9], "optB88-vdW": [0.24, 0.46, 7.1, 8.0, 8.6], "RPBE": [0.37, 0.61, 5.5, 6.7, 7.5], "bonds_at_the_saddle": "Cu–I 3.26 Å, Al–I 3.56 Å", "log10_prefactor": 12.0}, {"step": "CuI* → CuI(g)", "rev-vdW-DF2": [3.19, 3.19, -17.3, -11.5, -7.5], "r²SCAN+rVV10": [3.51, 3.51, -20.7, -14.3, -9.9], "optB88-vdW": [3.18, 3.18, -17.2, -11.5, -7.5], "RPBE": [2.55, 2.55, -10.5, -5.9, -2.7], "log10_prefactor": 16.5}], "AlH3(N(CH3)3)*": [{"step": "AlH3(N(CH3)3)* → AlH2(N(CH3)3)* + H*", "rev-vdW-DF2": [0.32, 0.65, 6.9, 8.1, 8.9], "r²SCAN+rVV10": [0.43, 0.64, 7.0, 8.2, 9.0], "optB88-vdW": [0.31, 0.69, 6.5, 7.8, 8.6], "RPBE": [0.25, 0.66, 6.9, 8.0, 8.9], "bonds_at_the_saddle": "Al–H 2.58 Å", "log10_prefactor": 13.8}, {"step": "AlH3(N(CH3)3)* → AlH3* + N(CH3)3*", "values": "as above"}, {"step": "AlH3(N(CH3)3)* → AlH3(N(CH3)3)(g)", "rev-vdW-DF2": [1.75, 1.75, -0.1, 3.0, 5.1], "r²SCAN+rVV10": [2.0, 2.0, -2.8, 0.8, 3.3], "optB88-vdW": [1.72, 1.72, 0.2, 3.2, 5.3], "RPBE": [1.04, 1.04, 7.4, 9.2, 10.4], "log10_prefactor": 18.4}], "N(CH3)3*": [{"step": "N(CH3)3* → N(CH3)3(g)", "values": "as above"}, {"step": "N(CH3)3* → CH3N(CH2)CH3* + H*", "rev-vdW-DF2": [0.21, 1.46, -1.1, 1.3, 3.0], "r²SCAN+rVV10": [0.3, 1.49, -1.4, 1.0, 2.8], "optB88-vdW": [0.12, 1.51, -1.7, 0.8, 2.6], "RPBE": [0.28, 1.57, -2.3, 0.3, 2.1], "bonds_at_the_saddle": "C–H 1.51 Å", "log10_prefactor": 14.1}]}, "the_precursor_alone": {"about": "One dose and purge of the precursor on the clean face at 400 °C, in rev-vdW-DF2's simulation.", "gases_given_off_less_taken_up_per_nm2": {"I2(g)": 3800, "[CuI]3(g)": -2600, "AlI3(g)": 10, "I(g)": 2.8, "[CuI]2(g)": -0.62, "[CuI]4(g)": -0.51, "CuI(g)": -0.5}, "left_on_each_nm2": {"Cu*": 7.0, "I*": 6.0}, "doubt": "For its gases to leave at 400 °C, the model's crowding has to weaken their binding: I2's by at least 1.2 eV. On a real face they may stay, or react in another way.", "one_of_its_routes": "[CuI]3(g) → 3 Cu(s) + 3/2 I2(g)", "steps": [{"step": "[CuI]3(g) → 3 CuI*", "values": "as above"}, {"step": "CuI* → Cu* + I*", "times": "3", "values": "as above"}, {"step": "2 I* → I2(g)", "times": "3/2", "note": "No minimum was found for I2*, whose pieces stand for it.", "rev-vdW-DF2": [3.45, 3.45, -20.8, -14.6, -10.2], "r²SCAN+rVV10": [3.87, 3.87, -25.3, -18.3, -13.3], "optB88-vdW": [3.46, 3.46, -20.9, -14.6, -10.3], "RPBE": [2.77, 2.77, -13.6, -8.6, -5.1], "log10_prefactor": 15.8}, {"step": "Cu* → Cu(s)", "times": "3", "values": "as above"}]}, "by_thermodynamics": {"about": "Each reactant's most favourable overall reaction by itself or with the film, whatever its rate, among the calculated solids and this network's gases, by rev-vdW-DF2's free energy at 300 °C.", "[CuI]3": {"reaction": "4 CuAl2(s) + [CuI]3(g) → AlI3(s) + 7 CuAl(s)", "electronic energy, and free energy at 200, 300 and 400 °C with each gas at 1 bar, in eV": {"rev-vdW-DF2": [-4.59, -3.45, -3.22, -3.0], "r²SCAN+rVV10": [-5.38, -4.24, -4.02, -3.8], "optB88-vdW": [-4.88, -3.74, -3.52, -3.29], "RPBE": [-2.66, -1.52, -1.29, -1.07]}, "agreement": "The functionals agree on the sign at 300 °C, where they differ by up to 2.73 eV, or 91% of its mean size."}, "AlH3(N(CH3)3)": {"reaction": "4 CuAl2(s) + AlH3(N(CH3)3)(g) → Al4C3(s) + 4 CuAl(s) + AlN(s) + 6 H2(g)", "electronic energy, and free energy at 200, 300 and 400 °C with each gas at 1 bar, in eV": {"rev-vdW-DF2": [-2.93, -6.32, -6.81, -7.31], "r²SCAN+rVV10": [-3.4, -6.79, -7.28, -7.78], "optB88-vdW": [-3.58, -6.97, -7.46, -7.96], "RPBE": [-1.53, -4.92, -5.4, -5.91]}, "agreement": "The functionals agree on the sign at 300 °C, where they differ by up to 2.06 eV, or 31% of its mean size."}}, "decomposition_in_the_gas": {"method": "Single points in Gaussian bases in our DFT code, on PBE0-D3(BJ) structures, for the single steps that a search with the learned potential OrbMol-v2 found likeliest. Saddles have transition-state theory's rates, and bonds that break without one a ceiling, from rejoining at every collision. The rates are for 10 Pa of the vapour in 100 Pa of N2, and are forward ones alone, so less is lost where the products rejoin. Surfaces, chains and routes of several steps aren't counted, and can be far faster. Against 5 measured rates of silanes' and aluminium alkyls' eliminations at high pressure, the rates were off by a mean factor of 18.1 in ωB97M-V, 19.8 in PBE0-D3(BJ) and 86.0 in r²SCAN-D4. As free-energy barriers, in ωB97M-V, 8 differences between them of over 0.2 eV (0.68 on average) were 29% off, and 100% had the right sign. So ωB97M-V missed our pass mark (tenfold, with differences under 50% off and 85% right in sign). No transition metal's rate was checked, nor the slowing at low pressure. These rates aren't in the simulation.", "[CuI]3": {"fastest_at_400_°C": "CuI → Cu + I", "doubts": ["These are the rates of the route through single CuI alone, and neither the vapour's rate nor a ceiling on it: at 300 °C it's mostly oligomers, which may decompose far faster by themselves."], "log10 of the calculated channels' forward rate per second at 200, 300 and 400 °C": {"ωB97M-V": [-33.1, -24.8, -18.9], "PBE0-D3(BJ)": [-33.4, -25.0, -19.1], "r²SCAN-D4": [-36.4, -27.5, -21.3], "ωB97M(2)": [-36.5, -27.6, -21.3]}, "notes_on_the_results": {"doubts": ["The splitting of Cu2I2 or Cu3I3 or Cu4I4 isn't counted as decomposition. In ωB97M-V, under 0.1% of the formula units in 10 Pa are single CuI at 100 °C, and under 0.1% at 400 °C. The total lacks their reactions with each other, and the oligomers' own channels."]}}, "AlH3(N(CH3)3)": {"fastest_at_400_°C": "AlH3(N(CH3)3) → AlH3 + N(CH3)3", "log10 of a ceiling on the calculated channels' forward rate per second at 200, 300 and 400 °C": {"ωB97M-V": [2.3, 4.2, 5.3], "PBE0-D3(BJ)": [2.3, 4.2, 5.3], "r²SCAN-D4": [2.0, 4.1, 5.2], "ωB97M(2)": [2.2, 4.2, 5.3], "CCSD(T)": [2.1, 4.1, 5.3]}}}}, "simulated_growth": {"about": "Simulated every 25 °C. Growth is the metal's atoms a nm² in the last cycle, and counts from 0.15. It's unlimited, as in chemical vapour deposition, if it's over 30 or if a dose of the precursor by itself still deposits over a quarter as much after 200 to 1,900 s of it, on the shared steps, which lack any traps or routes that this cycle's add. That deposit may then still be changing, by tenfold or more. What one reactant deposits otherwise is named at about that share, and etching is a net loss of the metal. Such rates assume an endless supply of gas. Self-limited growth needn't be saturated, since the cycle may clear the residues that stop a reactant by itself. A window is where growth is self-limited, the metal's share of the deposit is within 9 at.% of the film's, the precursor doesn't go on depositing with its residues, and no foreign solid is named. One is named only if it's favoured at the end of every dose (in unlimited growth, of the precursor's), among the elements and the incomplete set of compounds, nearly all binary, that were calculated. The face also has to hold over one atom a nm² of each of its foreign elements, even if only in whole ligands, so a solid may be favoured within a window too. Of several, the one that gains most for each of its atoms is named, though another may be more stable. All four functionals put every checked deposition from a halide, a carbonyl or RuO4 too far uphill, by about half of its enthalpy's mean size, so a lack of growth, or etching, may be false even where they agree.", "doubt": "For this halide the functionals may err downhill. rev-vdW-DF2's enthalpy of 1/4 [CuI]4(g) → Cu(s) + 1/2 I2(g) at 25 °C is 0.16 eV, 62% under ωB97M-V's 0.42 (which uses the metal's measured sublimation), and optB88-vdW's is near it. So their growth, above all by the precursor alone, may be false or begin too cold. Any metal from the precursor by itself grows at this compound face's rates, though it would soon cover the face, so such growth may be false. AlI3 leaves as fast as its vapour pressure in the model allows at 50 °C in r²SCAN+rVV10; 50 to 100 °C in optB88-vdW. That rate is an upper bound, and the pressure can be several powers of ten off, so any etching, onset or end of growth there is unsure. In rev-vdW-DF2 CuI's dose is over 10,000 times its vapour pressure at 50 to 175 °C, so it would probably just condense there. The model doesn't let it, so any growth there may be false. In rev-vdW-DF2 at 50 to 300 °C a dose converts or removes nearly all of the main solid in the one layer within reach, so with a deeper reach it might go on. Near or below the simulated amounts of Cu* and I*, DFT's layers rebuild the face or react, so their saturation is unsure, and a real face may go on reacting.", "rev-vdW-DF2": {"outcomes": {"50 to 300 °C": "unlimited growth, off the film's composition; a dose converts or removes nearly all of the main solid within reach, so the amounts may depend on that assumed depth; the co-reactant by itself, from the clean face, goes on depositing its own metal", "325 to 500 °C": "unlimited growth, off the film's composition; the co-reactant by itself, from the clean face, goes on depositing its own metal", "525 to 575 °C": "unlimited growth, off the film's composition", "600 to 650 °C": "unlimited growth, off the film's composition; the co-reactant by itself, from the clean face, goes on depositing its own metal"}, "°C": [100, 150, 200, 250, 300, 350, 400], "Cu in a cycle": [82, 83, 95, 190, 630, 2300, 7700], "Al in a cycle": [100000, 1300000, 7500000, 12000000, 12000000, 11000000, 11000000], "Cu from the precursor alone": [0.047, 1.1, 14, 100, 550, 2300, 7600], "atoms from AlH3(N(CH3)3) alone, in one dose after a long exposure of the clean face": [120000, 1500000, 7900000, 12000000, 12000000, 11000000, 11000000]}, "r²SCAN+rVV10": {"outcomes": {"50 °C": "growth, off the film's composition; a dose converts or removes nearly all of the main solid within reach, so the amounts may depend on that assumed depth; the co-reactant by itself, from the clean face, goes on depositing its own metal", "100 to 350 °C": "unlimited growth, off the film's composition; a dose converts or removes nearly all of the main solid within reach, so the amounts may depend on that assumed depth; the co-reactant by itself, from the clean face, goes on depositing its own metal", "375 to 450 °C": "unlimited growth, off the film's composition; a dose converts or removes nearly all of the main solid within reach, so the amounts may depend on that assumed depth", "475 °C": "unlimited growth", "500 to 650 °C": "unlimited growth, off the film's composition; the co-reactant by itself, from the clean face, goes on depositing its own metal"}, "°C": [100, 150, 200, 250, 300, 350, 400], "Cu in a cycle": [34, 66, 67, 68, 72, 92, 180], "Al in a cycle": [12000000, 11000000, 11000000], "Cu from the precursor alone": [0, 0, 0.066, 0.58, 4.1, 24, 110], "atoms from AlH3(N(CH3)3) alone, in one dose after a long exposure of the clean face": [12000000, 11], "still_changing_in_the_last_cycle": "450 to 550 °C"}, "optB88-vdW": {"outcomes": {"50 to 75 °C": "the cycles deposit an excess of the co-reactant's metal, off the film's composition; a dose converts or removes nearly all of the main solid within reach, so the amounts may depend on that assumed depth; the co-reactant by itself, from the clean face, goes on depositing its own metal", "100 to 150 °C": "unlimited growth, off the film's composition, with solid CuI favoured; a dose converts or removes nearly all of the main solid within reach, so the amounts may depend on that assumed depth; the co-reactant by itself, from the clean face, goes on depositing its own metal", "175 to 300 °C": "unlimited growth, off the film's composition; a dose converts or removes nearly all of the main solid within reach, so the amounts may depend on that assumed depth; the co-reactant by itself, from the clean face, goes on depositing its own metal", "325 to 650 °C": "unlimited growth, off the film's composition"}, "°C": [100, 150, 200, 250, 300, 350, 400], "Cu in a cycle": [84, 86, 100, 190, 640, 2300, 7700], "Al in a cycle": [19000, 260000, 1300000, 4300000, 9700000, 2700], "Cu from the precursor alone": [0.048, 1.1, 14, 110, 560, 2300, 7700], "atoms from AlH3(N(CH3)3) alone, in one dose after a long exposure of the clean face": [26000, 280000, 1300000, 4300000, 9500000, 24, 14], "still_changing_in_the_last_cycle": "325 to 400 °C"}, "RPBE": {"outcomes": {"50 to 575 °C": "unlimited growth, off the film's composition; a dose converts or removes nearly all of the main solid within reach, so the amounts may depend on that assumed depth; the co-reactant by itself, from the clean face, goes on depositing its own metal", "600 to 650 °C": "unlimited growth, off the film's composition; the co-reactant by itself, from the clean face, goes on depositing its own metal"}, "°C": [100, 150, 200, 250, 300, 350, 400], "Cu in a cycle": [76, 78, 79, 80, 82, 86, 97], "Al in a cycle": [16000, 130000, 420000, 810000, 910000, 700000, 500000], "Cu from the precursor alone": [0, 0.0066, 0.061, 0.38, 1.6, 5.8, 17], "atoms from AlH3(N(CH3)3) alone, in one dose after a long exposure of the clean face": [16000, 130000, 420000, 810000, 910000, 700000, 500000]}, "rev-vdW-DF2, if every adsorbate crowds every other": {"50 to 125 °C": "the cycles deposit an excess of the co-reactant's metal, off the film's composition; a dose converts or removes nearly all of the main solid within reach, so the amounts may depend on that assumed depth; the co-reactant by itself, from the clean face, goes on depositing its own metal", "150 to 275 °C": "unlimited growth, off the film's composition; a dose converts or removes nearly all of the main solid within reach, so the amounts may depend on that assumed depth; the co-reactant by itself, from the clean face, goes on depositing its own metal", "300 to 650 °C": "unlimited growth, off the film's composition; the co-reactant by itself, from the clean face, goes on depositing its own metal"}, "rev-vdW-DF2, if a metal atom can join or leave the film with one halogen, as at a kink": {"50 to 300 °C": "unlimited growth, off the film's composition; a dose converts or removes nearly all of the main solid within reach, so the amounts may depend on that assumed depth; the co-reactant by itself, from the clean face, goes on depositing its own metal", "325 to 500 °C": "unlimited growth, off the film's composition; the co-reactant by itself, from the clean face, goes on depositing its own metal", "525 to 575 °C": "unlimited growth, off the film's composition", "600 to 650 °C": "unlimited growth, off the film's composition; the co-reactant by itself, from the clean face, goes on depositing its own metal"}}, "one_simulated_cycle": {"about": "Cycle 6 of rev-vdW-DF2's simulation at 50 °C, on each nm². Only the largest amounts are given.", "doses": [{"dose": "[CuI]3", "gases_given_off_less_taken_up": {"[CuI]3(g)": -18, "AlI3(g)": 15, "H2(g)": 1.3, "AlH2I(g)": 0.72, "AlHI2(g)": 0.37, "[CuI]4(g)": -0.37}, "left_after_its_purge": {"I*": 6.2, "Cu*": 4.8, "AlI3*": 2.5, "H*": 0.15}, "change_in_solids": {"Cu(s)": 23, "Al(s)": -14, "Cu3Al(s)": 9.2, "CuAl2(s)": -0.23, "Cu9Al4(s)": 0.021}}, {"dose": "AlH3(N(CH3)3)", "gases_given_off_less_taken_up": {"H2(g)": 5400, "AlH3(N(CH3)3)(g)": -3600, "N(CH3)3(g)": 3600, "AlI3(g)": 2.6}, "left_after_its_purge": {"Al*": 12, "I*": 4.2, "AlH3I*": 1.2, "H*": 0.78, "AlI2*": 0.22}, "change_in_solids": {"Al(s)": 3500, "CuAl2(s)": 56, "Cu(s)": -23, "Cu3Al(s)": -9.2, "Cu2Al3(s)": 0.024}}]}, "simulated_window_up_to_400_°C": {"rev-vdW-DF2": "none", "r²SCAN+rVV10": "none", "optB88-vdW": "none", "RPBE": "none", "agreement": "No functional has one.", "rev-vdW-DF2, if every adsorbate crowds every other": "none", "rev-vdW-DF2, if the steps whose tops weren't found have no barrier": "none", "rev-vdW-DF2, if a metal atom can join or leave the film with one halogen, as at a kink": "none"}}